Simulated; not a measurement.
{"series": "recombinative desorption, as the strain changes (reaction: H* + H* → H₂(g); crystal: Si; face: (001)-2×1; cover of the other sites: H; with both atoms from the first of two neighbouring top atoms that aren't dimerised (SiH–H and SiH–H))", "what_changes": "the strain", "about": "These values are gathered from the members' own records, and the series may have further members that aren't given here. A pair of members is compared in the methods that have both. The methods disagree on it if two put it in opposite orders, each by more than any stated margin, and it's otherwise too close to tell if one is within that margin. Signs are counted likewise. A percentage is null where the mean size is within the margin. Agreement between methods doesn't show that they're right.", "quantities": [{"quantity": "the barrier from the lowest earlier minimum on the surface to the saddle, in eV", "methods_and_checks": ["Plane-wave PAW DFT on slabs in the DFT code, with no zero-point terms. A learned potential proposed the structures, r²SCAN+rVV10 converged them, and any other method is a single point on those. This sort of step missed our check against measurements. Against 6 measured barriers to the desorption of H₂ from Si, Ge and diamond, and of HCl and HBr from Ge, with zero-point terms added and the lowest of our mechanisms for each, r²SCAN+rVV10 was off by 0.33 eV on average (15% of their mean size), and too high in 4. On the same structures the error was 0.34 eV (15%) in HSE06-D3(BJ), 0.43 eV (19%) in rev-vdW-DF2, 0.49 eV (21%) in RPBE. Of 8 differences over 0.3 eV between those cases, r²SCAN+rVV10 had the right sign in 8, and was off by 0.63 eV (39%) on average. Most of the references rest on desorption peaks with an assumed prefactor, and are uncertain by about 15%. The largest misses, on diamond, are each for one mechanism. RPBE has no dispersion term, so can put a state that dispersion binds, as it does a large adsorbed molecule, far too high. The methods' agreement is therefore also counted without it. A value “on a cluster” is a hybrid's on the slab, corrected to the named method on a cluster that is cut from it, and so isn't independent of that hybrid's."], "members": [{"member": "strained by −3.0% in its plane", "r²SCAN+rVV10": 2.08, "CCSD(T) on a cluster": 2.17, "HSE06-D3(BJ)": 2.0, "rev-vdW-DF2": 1.84, "RPBE": 1.87, "ωB97M-V": 2.09}, {"member": "strained by −1.5% in its plane", "note": "Its own record lists a doubt.", "r²SCAN+rVV10": 1.94, "CCSD(T) on a cluster": 2.08, "HSE06-D3(BJ)": 1.83, "rev-vdW-DF2": 1.76, "RPBE": 1.79, "ωB97M-V": 1.99}, {"member": "none", "note": "Its own record lists a doubt.", "r²SCAN+rVV10": 1.96, "CCSD(T) on a cluster": 2.12, "HSE06-D3(BJ)": 1.98, "rev-vdW-DF2": 1.85, "RPBE": 1.89, "ωB97M-V": 2.05}, {"member": "strained by +1.5% in its plane", "note": "Its own record lists a doubt.", "r²SCAN+rVV10": 1.97, "CCSD(T) on a cluster": 2.12, "HSE06-D3(BJ)": 1.99, "rev-vdW-DF2": 1.86, "RPBE": 1.9, "ωB97M-V": 2.05}, {"member": "strained by +3.0% in its plane", "note": "Its own record lists a doubt. Its saddle is very loose, or another motion's.", "r²SCAN+rVV10": 1.98, "CCSD(T) on a cluster": 2.14, "HSE06-D3(BJ)": 2.0, "rev-vdW-DF2": 1.87, "RPBE": 1.9, "ωB97M-V": 2.07}], "agreement": {"margin": 0.03, "all methods but CCSD(T) on a cluster and RPBE": {"on_each_member's_sign": {"agree": 5, "disagree": 0}, "on_each_pair's_order": {"agree": 2, "disagree": 0, "too_close_to_tell": 8}}, "all methods": {"on_each_member's_sign": {"agree": 5, "disagree": 0}, "on_each_pair's_order": {"agree": 2, "disagree": 0, "too_close_to_tell": 8}}, "HSE06-D3(BJ) against r²SCAN+rVV10": {"on_each_member's_sign": {"agree": 5, "disagree": 0}, "on_each_pair's_order": {"agree": 2, "disagree": 0, "too_close_to_tell": 8}, "mean_difference": -0.026, "mean_absolute_difference_as_percent_of_the_mean_size": 2.5, "mean_absolute_difference_in_changes_between_members_as_percent_of_their_mean_size": 120.0}, "rev-vdW-DF2 against r²SCAN+rVV10": {"on_each_member's_sign": {"agree": 5, "disagree": 0}, "on_each_pair's_order": {"agree": 2, "disagree": 0, "too_close_to_tell": 8}, "mean_difference": -0.15, "mean_absolute_difference_as_percent_of_the_mean_size": 7.6, "mean_absolute_difference_in_changes_between_members_as_percent_of_their_mean_size": 110.0}, "ωB97M-V against r²SCAN+rVV10": {"on_each_member's_sign": {"agree": 5, "disagree": 0}, "on_each_pair's_order": {"agree": 4, "disagree": 0, "too_close_to_tell": 6}, "mean_difference": 0.064, "mean_absolute_difference_as_percent_of_the_mean_size": 3.2, "mean_absolute_difference_in_changes_between_members_as_percent_of_their_mean_size": 66.7}, "CCSD(T) on a cluster against r²SCAN+rVV10": {"on_each_member's_sign": {"agree": 5, "disagree": 0}, "on_each_pair's_order": {"agree": 4, "disagree": 0, "too_close_to_tell": 6}, "mean_difference": 0.14, "mean_absolute_difference_as_percent_of_the_mean_size": 7.0, "mean_absolute_difference_in_changes_between_members_as_percent_of_their_mean_size": 53.3}, "RPBE against r²SCAN+rVV10": {"on_each_member's_sign": {"agree": 5, "disagree": 0}, "on_each_pair's_order": {"agree": 2, "disagree": 0, "too_close_to_tell": 8}, "mean_difference": -0.116, "mean_absolute_difference_as_percent_of_the_mean_size": 5.8, "mean_absolute_difference_in_changes_between_members_as_percent_of_their_mean_size": 120.0}}}, {"quantity": "the largest rise on the whole way from the reactants to the products, any desorption included, in eV", "methods_and_checks": ["Plane-wave PAW DFT on slabs in the DFT code, with no zero-point terms. A learned potential proposed the structures, r²SCAN+rVV10 converged them, and any other method is a single point on those. This sort of step missed our check against measurements. Against 6 measured barriers to the desorption of H₂ from Si, Ge and diamond, and of HCl and HBr from Ge, with zero-point terms added and the lowest of our mechanisms for each, r²SCAN+rVV10 was off by 0.33 eV on average (15% of their mean size), and too high in 4. On the same structures the error was 0.34 eV (15%) in HSE06-D3(BJ), 0.43 eV (19%) in rev-vdW-DF2, 0.49 eV (21%) in RPBE. Of 8 differences over 0.3 eV between those cases, r²SCAN+rVV10 had the right sign in 8, and was off by 0.63 eV (39%) on average. Most of the references rest on desorption peaks with an assumed prefactor, and are uncertain by about 15%. The largest misses, on diamond, are each for one mechanism. RPBE has no dispersion term, so can put a state that dispersion binds, as it does a large adsorbed molecule, far too high. The methods' agreement is therefore also counted without it. A value “on a cluster” is a hybrid's on the slab, corrected to the named method on a cluster that is cut from it, and so isn't independent of that hybrid's."], "members": [{"member": "strained by −3.0% in its plane", "r²SCAN+rVV10": 2.08, "CCSD(T) on a cluster": 2.17, "HSE06-D3(BJ)": 2.0, "rev-vdW-DF2": 1.84, "RPBE": 1.87, "ωB97M-V": 2.09}, {"member": "strained by −1.5% in its plane", "note": "Its own record lists a doubt.", "r²SCAN+rVV10": 1.94, "CCSD(T) on a cluster": 2.12, "HSE06-D3(BJ)": 1.83, "rev-vdW-DF2": 1.76, "RPBE": 1.79, "ωB97M-V": 2.04}, {"member": "none", "note": "Its own record lists a doubt.", "r²SCAN+rVV10": 1.96, "CCSD(T) on a cluster": 2.12, "HSE06-D3(BJ)": 1.98, "rev-vdW-DF2": 1.85, "RPBE": 1.89, "ωB97M-V": 2.05}, {"member": "strained by +1.5% in its plane", "note": "Its own record lists a doubt.", "r²SCAN+rVV10": 1.97, "CCSD(T) on a cluster": 2.12, "HSE06-D3(BJ)": 1.99, "rev-vdW-DF2": 1.86, "RPBE": 1.9, "ωB97M-V": 2.05}, {"member": "strained by +3.0% in its plane", "note": "Its own record lists a doubt. Its saddle is very loose, or another motion's.", "r²SCAN+rVV10": 1.98, "CCSD(T) on a cluster": 2.14, "HSE06-D3(BJ)": 2.0, "rev-vdW-DF2": 1.87, "RPBE": 1.9, "ωB97M-V": 2.07}], "agreement": {"margin": 0.03, "all methods but CCSD(T) on a cluster and RPBE": {"on_each_member's_sign": {"agree": 5, "disagree": 0}, "on_each_pair's_order": {"agree": 1, "disagree": 0, "too_close_to_tell": 9}}, "all methods": {"on_each_member's_sign": {"agree": 5, "disagree": 0}, "on_each_pair's_order": {"agree": 1, "disagree": 0, "too_close_to_tell": 9}}, "HSE06-D3(BJ) against r²SCAN+rVV10": {"on_each_member's_sign": {"agree": 5, "disagree": 0}, "on_each_pair's_order": {"agree": 2, "disagree": 0, "too_close_to_tell": 8}, "mean_difference": -0.026, "mean_absolute_difference_as_percent_of_the_mean_size": 2.5, "mean_absolute_difference_in_changes_between_members_as_percent_of_their_mean_size": 120.0}, "rev-vdW-DF2 against r²SCAN+rVV10": {"on_each_member's_sign": {"agree": 5, "disagree": 0}, "on_each_pair's_order": {"agree": 2, "disagree": 0, "too_close_to_tell": 8}, "mean_difference": -0.15, "mean_absolute_difference_as_percent_of_the_mean_size": 7.6, "mean_absolute_difference_in_changes_between_members_as_percent_of_their_mean_size": 110.0}, "ωB97M-V against r²SCAN+rVV10": {"on_each_member's_sign": {"agree": 5, "disagree": 0}, "on_each_pair's_order": {"agree": 3, "disagree": 0, "too_close_to_tell": 7}, "mean_difference": 0.074, "mean_absolute_difference_as_percent_of_the_mean_size": 3.7, "mean_absolute_difference_in_changes_between_members_as_percent_of_their_mean_size": 63.3}, "CCSD(T) on a cluster against r²SCAN+rVV10": {"on_each_member's_sign": {"agree": 5, "disagree": 0}, "on_each_pair's_order": {"agree": 3, "disagree": 0, "too_close_to_tell": 7}, "mean_difference": 0.148, "mean_absolute_difference_as_percent_of_the_mean_size": 7.5, "mean_absolute_difference_in_changes_between_members_as_percent_of_their_mean_size": 63.3}, "RPBE against r²SCAN+rVV10": {"on_each_member's_sign": {"agree": 5, "disagree": 0}, "on_each_pair's_order": {"agree": 2, "disagree": 0, "too_close_to_tell": 8}, "mean_difference": -0.116, "mean_absolute_difference_as_percent_of_the_mean_size": 5.8, "mean_absolute_difference_in_changes_between_members_as_percent_of_their_mean_size": 120.0}}}, {"quantity": "the reaction energy, in eV", "methods_and_checks": ["Plane-wave PAW DFT on slabs in the DFT code, with no zero-point terms. A learned potential proposed the structures, r²SCAN+rVV10 converged them, and any other method is a single point on those. This sort of step missed our check against measurements. Against 6 measured barriers to the desorption of H₂ from Si, Ge and diamond, and of HCl and HBr from Ge, with zero-point terms added and the lowest of our mechanisms for each, r²SCAN+rVV10 was off by 0.33 eV on average (15% of their mean size), and too high in 4. On the same structures the error was 0.34 eV (15%) in HSE06-D3(BJ), 0.43 eV (19%) in rev-vdW-DF2, 0.49 eV (21%) in RPBE. Of 8 differences over 0.3 eV between those cases, r²SCAN+rVV10 had the right sign in 8, and was off by 0.63 eV (39%) on average. Most of the references rest on desorption peaks with an assumed prefactor, and are uncertain by about 15%. The largest misses, on diamond, are each for one mechanism. RPBE has no dispersion term, so can put a state that dispersion binds, as it does a large adsorbed molecule, far too high. The methods' agreement is therefore also counted without it. A value “on a cluster” is a hybrid's on the slab, corrected to the named method on a cluster that is cut from it, and so isn't independent of that hybrid's."], "members": [{"member": "strained by −3.0% in its plane", "r²SCAN+rVV10": 1.63, "CCSD(T) on a cluster": 1.81, "HSE06-D3(BJ)": 1.64, "rev-vdW-DF2": 1.41, "RPBE": 1.21, "ωB97M-V": 1.79}, {"member": "strained by −1.5% in its plane", "note": "Its own record lists a doubt.", "r²SCAN+rVV10": 1.69, "CCSD(T) on a cluster": 1.86, "HSE06-D3(BJ)": 1.7, "rev-vdW-DF2": 1.46, "RPBE": 1.28, "ωB97M-V": 1.84}, {"member": "none", "note": "Its own record lists a doubt.", "r²SCAN+rVV10": 1.74, "CCSD(T) on a cluster": 1.91, "HSE06-D3(BJ)": 1.75, "rev-vdW-DF2": 1.51, "RPBE": 1.34, "ωB97M-V": 1.89}, {"member": "strained by +1.5% in its plane", "note": "Its own record lists a doubt.", "r²SCAN+rVV10": 1.79, "CCSD(T) on a cluster": 1.95, "HSE06-D3(BJ)": 1.79, "rev-vdW-DF2": 1.56, "RPBE": 1.39, "ωB97M-V": 1.94}, {"member": "strained by +3.0% in its plane", "note": "Its own record lists a doubt.", "r²SCAN+rVV10": 1.83, "CCSD(T) on a cluster": 1.98, "HSE06-D3(BJ)": 1.83, "rev-vdW-DF2": 1.59, "RPBE": 1.44, "ωB97M-V": 1.97}], "agreement": {"margin": 0.03, "all methods but CCSD(T) on a cluster and RPBE": {"on_each_member's_sign": {"agree": 5, "disagree": 0}, "on_each_pair's_order": {"agree": 9, "disagree": 0, "too_close_to_tell": 1}}, "all methods": {"on_each_member's_sign": {"agree": 5, "disagree": 0}, "on_each_pair's_order": {"agree": 9, "disagree": 0, "too_close_to_tell": 1}}, "HSE06-D3(BJ) against r²SCAN+rVV10": {"on_each_member's_sign": {"agree": 5, "disagree": 0}, "on_each_pair's_order": {"agree": 10, "disagree": 0}, "mean_difference": 0.006, "mean_absolute_difference_as_percent_of_the_mean_size": 0.3, "mean_absolute_difference_in_changes_between_members_as_percent_of_their_mean_size": 6.0}, "rev-vdW-DF2 against r²SCAN+rVV10": {"on_each_member's_sign": {"agree": 5, "disagree": 0}, "on_each_pair's_order": {"agree": 9, "disagree": 0, "too_close_to_tell": 1}, "mean_difference": -0.23, "mean_absolute_difference_as_percent_of_the_mean_size": 13.2, "mean_absolute_difference_in_changes_between_members_as_percent_of_their_mean_size": 8.0}, "ωB97M-V against r²SCAN+rVV10": {"on_each_member's_sign": {"agree": 5, "disagree": 0}, "on_each_pair's_order": {"agree": 9, "disagree": 0, "too_close_to_tell": 1}, "mean_difference": 0.15, "mean_absolute_difference_as_percent_of_the_mean_size": 8.6, "mean_absolute_difference_in_changes_between_members_as_percent_of_their_mean_size": 8.0}, "CCSD(T) on a cluster against r²SCAN+rVV10": {"on_each_member's_sign": {"agree": 5, "disagree": 0}, "on_each_pair's_order": {"agree": 9, "disagree": 0, "too_close_to_tell": 1}, "mean_difference": 0.166, "mean_absolute_difference_as_percent_of_the_mean_size": 9.6, "mean_absolute_difference_in_changes_between_members_as_percent_of_their_mean_size": 14.0}, "RPBE against r²SCAN+rVV10": {"on_each_member's_sign": {"agree": 5, "disagree": 0}, "on_each_pair's_order": {"agree": 10, "disagree": 0}, "mean_difference": -0.404, "mean_absolute_difference_as_percent_of_the_mean_size": 23.3, "mean_absolute_difference_in_changes_between_members_as_percent_of_their_mean_size": 14.0}}}]}